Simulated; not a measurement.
{"formula": "Cs2PdI6", "space_group": "I4/mmm", "property": "orbital make-up of the electronic states", "method": {"name": "r²SCAN+rVV10, with Löwdin's projections of the states", "program": "our DFT code", "known_error": "In our tests on 61 crystals, our DFT code and VASP agreed within 0.05 eV on a centre and 1 point on a share nine times in ten, but another choice of orbitals often changes a share by 10 to 60% of itself, and typically moves a centre by 0.1 eV, or by 0.3 for an early metal's d and 0.7 for a metal's p."}, "notes": ["Our DFT code projects the states on free atoms' orbitals, made orthogonal by Löwdin's method, and our own script averages over energy, so counts and shares are approximate.", "A shell's centre is the mean energy of the middle 80% of its filled states, over all its element's atoms, and its marks are the means around their 10% and 90% points. Its count includes its share of the bonds, so a formally empty shell has one too.", "Energies are from the valence-band top, and states are counted down to −12 eV, or −17 for Cs 5p and I 5p. A shell may have gaps between its marks, so its centre is a mean and needn't be a level. Weight in a distant band can pull a mark far out, and the centre too.", "The shares of the highest filled and the lowest empty state are means over any states that are degenerate with them. Those within 0.3 eV can differ, since a flatter band nearby can outweigh that state.", "The rest of the states lies in shells that aren't named, such as most elements' outer s, or in no orbital, as between the atoms. Most metals' empty p shells aren't projected on, so their neighbours' counts and shares take in part of that weight.", "The empty d shell of Cs isn't projected on, so the other atoms' shares take in part of that weight.", "These states are calculated without spin–orbit coupling, which would split Cs 5p and I 5p.", "The remaining notes are on the crystal's structure and ground state.", "A real form can lie above another if it is made at high pressure or temperature. DFT can also misrank two forms, as r²SCAN puts rutile above anatase, and hcp Co above bcc.", "With spin–orbit coupling a gap in r²SCAN+rVV10 is usually too narrow, so it needn't be nearer the real one than the gap without."], "caution": "The crystal's structure or ground state is in some doubt; see the notes after the results.", "values": {"filled_shells": {"Cs 5p": {"electrons_per_atom": 6.0, "centre_eV": -7.61, "lower_mark_eV": -7.8, "upper_mark_eV": -7.5}, "Pd 4d": {"electrons_per_atom": 9.1, "centre_eV": -2.53, "lower_mark_eV": -3.9, "upper_mark_eV": -0.8}, "I 5p": {"electrons_per_atom": 5.3, "centre_eV": -1.63, "lower_mark_eV": -3.8, "upper_mark_eV": -0.4}}, "shares_within_0.3_eV_of_the_valence_band_top_percent": {"I 5p": 94, "Pd 4d": 5, "the rest": 1}, "shares_within_0.3_eV_of_the_conduction_band_bottom_percent": {"I 5p": 91, "Pd 4d": 3, "the rest": 6}, "shares_of_the_highest_filled_state_percent": {"I 5p": 98, "Pd 4d": 1}, "shares_of_the_lowest_empty_state_percent": {"I 5p": 93, "the rest": 7}}, "structure": {"cell": {"a": 8.949, "c": 9.039}, "sites": [["Cs", "4d", 0, 0.5, 0.25], ["Pd", "2a", 0, 0, 0], ["I", "4e", 0, 0, 0.3397], ["I", "8h", 0.2094, 0.2094, 0]], "relaxed_in": "r²SCAN+rVV10", "starting_structure": "a measured one from the Crystallography Open Database"}, "ground_state": {"method": "r²SCAN+rVV10", "program": "our DFT code", "energy_above_hull_meV_per_atom": 16, "magnetic_order": "none"}, "notes_on_the_results": {"notes": ["The highest energy at which Cs 5p holds most of the states is −7.43 eV, and the next band begins 2.80 eV above that.", "The remaining notes are on the crystal's structure and ground state.", "The crystal lies 16 meV per atom above another structure of this formula, a measured one (COD 4300059) in space group Fm-3m.", "In r²SCAN+rVV10, a gap as narrow as this crystal's is often half the real one, or less."]}, "run_times": {"this_property": ["Our DFT code, r²SCAN+rVV10 single point with density of states (9 atoms, 5×5×5 k-mesh, 9×9×9 k-mesh for the density of states): 25 s on 16 vCPUs (AMD EPYC)."]}}